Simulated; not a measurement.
{"property": "XPS core-level shifts at a defect", "host": "monoclinic ZrO₂", "formula": "ZrO2", "space_group": "P2_1/c", "defect": "Al on a site of Zr next to Al on a site of Zr", "symbol": "Al_Zr–Al_Zr(-2)", "charge": -2, "series": ["Core-level shifts of Al in monoclinic ZrO₂", "Core-level shifts of the host's atoms around a guest on a site of Zr next to Al on a site of Zr in monoclinic ZrO₂"], "method": "Every value is calculated by DFT, and not measured, in the plane-wave PAW program VASP 6.6.1. The cell has 144 sites, on a lattice from r²SCAN in our DFT code, with one mean-value k-point, a cutoff of 410 eV and the PAW files Al_GW, O and Zr_sv. The start is the lowest state of this charge in an earlier search of many sites, shapes and spins, in r²SCAN and HSE06. Its relaxation is in the meta-GGA r²SCAN, as a closed shell. That state's bonds, charges and core levels are used to choose at most three atoms, within 5.5 Å of the defect. On that structure, r²SCAN, the screened hybrid HSE06 and the GGA PBEsol give each one's binding energy as the difference of two total energies (ΔSCF), without and with a whole core hole. Its electron leaves the cell, the valence electrons relax, and the atoms and the other core electrons are held. The hole has no spin, and there is no spin–orbit coupling. Such an energy holds a constant of the PAW file, so only its shift is given, from a reference in the same supercell. Our own code aligns each cell with the perfect one by its far atoms' core levels, and takes out the potential of a charged defect's images, as Kumagai and Oba's point charges (Phys. Rev. B 89, 195205) in the crystal's calculated static permittivity. Bader charges are from critic2, with the smooth valence density summed in the whole density's basins, so they can differ from all-electron ones. The warm-ups start from neutral atoms' density, which in a charged cell draws a harmless warning from VASP's mixer (BRMIX).", "definitions": "A positive shift is to a higher binding energy. It's that between two peaks of one sample, with one Fermi level, in the limit of few defects. A defect that moves the Fermi level also moves all the peaks together, which isn't counted. A charged defect's own potential is counted, with no screening by free carriers or by a nearby defect of the other sign. The initial-state part is from the Kohn–Sham core level in the ground state, and the screening part is the rest, which is negative where the electrons screen the hole better than at the reference. The final state is the one that an SCF with a closed shell reached, and there are no satellites, widths or intensities. Few atoms lie beside a dilute defect, so a shift doesn't show that its peak could be seen. A small v is a vacancy.", "lab_check": "This method missed its lab check, whose mark was a mean miss of 25%. On 36 shifts of a host's atom with one or two known bonds changed, r²SCAN's mean miss was 0.63 eV, or 56% of the measured shifts' mean size (59% in HSE06 and 52% in PBEsol). Of the 34 that were measured at 0.3 eV or more, it gave 33 the right sign and 1 almost no shift, but it gave the smaller shift of Si–H in silicon the wrong sign. All are lines of O, C, Si, Ge or As, so no metal's line was checked, and none was measured at a lone defect in a bulk crystal. They are of the same bond at a surface, at an interface or in a film, where its strain, screening and charge differ. Our shift was too large in 13 of the 14 where our defect was charged (mostly O–H), and too small in 15 of the 22 where it was neutral. On 6 shifts between two forms of a guest, mostly in heavily doped or implanted samples, r²SCAN's mean miss was 2.55 eV (89%), with every sign right. Most of that miss is from two shifts in SiO₂ between forms of opposite charge, which it made about 2.5 times too large.", "known_error": "In our tests in r²SCAN, a cell about twice as large moved 35 shifts at 16 charged defects by a mean 0.02 eV (1.5% of their mean size) and at most 0.08, and 12 shifts at 6 neutral ones by a mean 0.04 eV (6%) and at most 0.15, at a deep defect in silicon. A cutoff of 600 eV with harder PAW files for the light elements moved 20 shifts by a mean 0.01 eV (0.7%). Like atoms' core levels in the perfect cells differ by up to 0.04 eV, and mostly by under 0.01, so a shift of under 0.1 eV means little. Searching 61 defects again, with three times the random moves, found a lower state at 7 of their 183 stable charges (4%).", "notes": ["In our tests on a few gas molecules, the frozen core of this PAW file for Al put two Al 2p shifts a mean 0.15 eV (12%) off all-electron ΔSCF's in PySCF."], "lines": [{"line": "Al 2p", "atom": "Al1", "which": "the defect's own Al", "neighbours_in_r²SCAN": "5 O at 1.85 to 2.00 Å", "Bader_charge_in_r²SCAN_e": 2.51, "against": "the line of Al_Zr(-1) in the same crystal", "shift_eV": {"r²SCAN": -0.26, "HSE06": -0.26, "PBEsol": -0.23}, "agreement_between_methods": "The three methods agree on the sign. They span 0.03 eV, or 12% of their mean size.", "parts_in_r²SCAN_eV": {"initial_state": -0.29, "screening": 0.03}, "alignment_and_images_included_in_r²SCAN_eV": -0.23, "reference_sites_in_r²SCAN": [{"neighbours": "6 O at 1.86 to 2.14 Å", "Bader_charge_e": 2.52}]}, {"line": "Al 2p", "atom": "Al2", "which": "the defect's own Al", "neighbours_in_r²SCAN": "6 O at 1.87 to 2.26 Å", "Bader_charge_in_r²SCAN_e": 2.52, "against": "the line of Al_Zr(-1) in the same crystal", "shift_eV": {"r²SCAN": -0.4, "HSE06": -0.43, "PBEsol": -0.38}, "agreement_between_methods": "The three methods agree on the sign. They span 0.05 eV, or 12% of their mean size.", "parts_in_r²SCAN_eV": {"initial_state": -0.43, "screening": 0.03}, "alignment_and_images_included_in_r²SCAN_eV": -0.23, "reference_sites_in_r²SCAN": [{"neighbours": "6 O at 1.86 to 2.14 Å", "Bader_charge_e": 2.52}]}, {"line": "O 1s", "atom": "O7", "which": "the O whose bonds the defect changes most, or one of several such, which is on or near a site of its own, 1.9 Å from the nearest part of the defect", "neighbours_in_r²SCAN": "1 Al at 1.92 Å and 2 Zr at 2.13 to 2.16 Å", "Bader_charge_in_r²SCAN_e": -1.42, "against": "the line of O on the same kind of site in the perfect crystal", "shift_eV": {"r²SCAN": -0.88, "HSE06": -0.97, "PBEsol": -0.85}, "shift_from_the_mean_line_of_all_its_sites_eV": {"r²SCAN": -0.65, "HSE06": -0.72, "PBEsol": -0.63}, "agreement_between_methods": "The three methods agree on the sign. They span 0.12 eV, or 13% of their mean size.", "parts_in_r²SCAN_eV": {"initial_state": -0.96, "screening": 0.08}, "alignment_and_images_included_in_r²SCAN_eV": -0.48, "reference_sites_in_r²SCAN": [{"is_this_atom's": true, "share": 0.5, "neighbours": "4 Zr at 2.15 to 2.27 Å", "Bader_charge_e": -1.36, "shift_from_the_mean_eV": 0.22}, {"share": 0.5, "neighbours": "3 Zr at 2.05 to 2.16 Å", "Bader_charge_e": -1.3, "shift_from_the_mean_eV": -0.22}]}], "structure_in_r²SCAN": {"shape": "One Al lies on a 7-fold site of Zr, with 5 O at 1.85 to 2.00 Å. One Al lies on a 7-fold site of Zr, with 6 O at 1.87 to 2.26 Å. Those two atoms are 4.10 Å apart.", "largest_force_eV_per_Å": 0.04, "triplet_above_the_closed_shell_at_this_structure_and_k_point_eV": 4.2, "nearest_and_most_shifted_atoms": {"columns": "atom, x, y and z (Å from the defect's middle), Bader charge (e), and initial-state shift (eV; Al 2p, O 1s and Zr 3d) from its own site in the perfect crystal, or for one of the defect's own atoms from its reference", "rows": ["Al1 -0.250 -1.513 1.363 +2.51 -0.29", "Al2 0.250 1.513 -1.363 +2.52 -0.43", "O3 -1.720 -0.406 1.143 -1.40 -0.55", "O4 -1.138 -2.914 2.193 -1.43 -0.49", "O5 -1.272 0.433 -1.521 -1.39 -0.59", "O6 -0.682 2.928 -0.473 -1.42 -0.58", "O7 1.104 0.455 -0.013 -1.42 -0.96", "O8 -0.394 2.194 -3.054 -1.38 -0.49", "O9 -0.843 -2.164 -0.374 -1.38 -0.49", "O10 0.611 -0.281 2.635 -1.46 -0.67", "O11 1.362 -2.430 0.610 -1.45 -0.56", "O12 1.828 2.577 -2.049 -1.44 -0.65", "O13 1.455 -0.038 -2.476 -1.37 -0.52", "O14 1.251 -2.767 3.296 -1.31 -0.83", "O15 1.718 2.852 0.699 -1.30 -1.03", "Zr16 -2.479 -1.020 -0.771 +2.64 -0.46"]}, "references": {"Al_Zr(-1)": "One Al lies on a 7-fold site of Zr, with 6 O at 1.86 to 2.14 Å."}, "primitive_cell_Å": ["5.1534 0.0000 -0.0098", "0.0000 5.2249 0.0000", "-0.8617 0.0000 5.2606"], "supercell_matrix": [[-1, -2, -1], [1, -2, 1], [-2, 1, 1]], "nearest_image_Å": 12.5}, "run_times": ["r²SCAN relaxation in VASP, with core levels and a triplet's single point, 2 runs (144 atoms): 822 to 1,033 s each on 16 vCPUs (AMD EPYC).", "r²SCAN relaxation of the perfect cell in VASP, with core levels and Bader charges (144 atoms): 405 s on 16 vCPUs (AMD EPYC).", "r²SCAN single point in VASP, and its Bader charges in critic2, 3 runs (144 atoms): 170 to 312 s each on 16 vCPUs (AMD EPYC).", "r²SCAN single points without a core hole and with each, in VASP, from a semilocal warm-up, 3 runs (144 atoms): 380 to 917 s each on 16 vCPUs (AMD EPYC).", "HSE06 single point without a core hole, in VASP, from a semilocal warm-up, 3 runs (144 atoms): 1,295 to 1,455 s each on 16 vCPUs (AMD EPYC, Intel Xeon).", "HSE06 single point with a core hole, in VASP, from a semilocal warm-up, 6 runs (144 atoms): 675 to 1,271 s each on 16 vCPUs (AMD EPYC, Intel Xeon).", "PBEsol single points without a core hole and with each, in VASP, from a semilocal warm-up, 3 runs (144 atoms): 235 to 523 s each on 16 vCPUs (AMD EPYC).", "PBEsol single point without a core hole, in VASP, from a semilocal warm-up (144 atoms): 140 s on 16 vCPUs (AMD EPYC)."]}